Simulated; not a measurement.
{"formula": "PuGe2", "space_group": "I4_1/amd", "property": "electric field gradients and quadrupole couplings", "method": {"name": "r²SCAN", "program": "dft", "known_error": "In our tests on 74 crystals, none a known magnet or with a U, 83 quadrupole couplings lay typically 10% from the measured ones, but small ones can be far off, and in four salts with nearly degenerate d orbitals Fe's Mössbauer splittings were mostly 1.6 to 3 times too large."}, "notes": ["The gradients are for atoms at rest. Vzz is the tensor's principal value of largest size. A coupling is the size of eQVzz/h, for the isotope's tabulated quadrupole moment Q (Stone, IAEA, INDC(NDS)-0833, 2021).", "Spin–orbit coupling is left out, which can move the gradients at and beside Pu. In our tests it moved some heavy elements' by next to nothing, and Bi's in Bi₂Se₃ by over half.", "The gradients are those of the magnetic state, whose order, uneven filling of the orbitals or slight distortion can give a site a gradient or an asymmetry that the structure's symmetry forbids. Where it makes a site's atoms differ, the largest is given. An NQR line leaves out the hyperfine field of that order, which would split it.", "The remaining notes are on the crystal's structure and ground state.", "A real form can lie above another if it is made at high pressure or temperature. DFT can also misrank two forms, as r²SCAN puts rutile above anatase, and hcp Co above bcc.", "A partly filled 5f shell has several states in r²SCAN, and a calculation can end in one that is up to 0.1 eV per atom above the lowest, with another gap and another ranking of the magnetic orders. In our tests, r²SCAN's volumes for metals with moments on plutonium ran from 6% too small to 10% too large.", "The ground state's moments on plutonium are the spins alone, without the orbital moments that spin–orbit coupling brings. The real moments on plutonium, and their order, may be quite different, and in many such metals they vanish.", "DFT can miss strong correlation in the 5f bands of plutonium, so the real states at the Fermi level may be quite different.", "r²SCAN can give a metal moments that are too large, or that the real one lacks, and can choose the wrong order."], "caution": "The crystal's structure or ground state is in some doubt; see the notes after the results.", "structure": {"origin_choice": 2, "cell": {"a": 4.047, "c": 16.014}, "sites": [["Pu", "4a", 0, 0.75, 0.125], ["Ge", "8e", 0, 0.25, 0.2944]], "relaxed_in": "r²SCAN", "starting_structure": "a calculated one from the Materials Project"}, "values": {"sites": {"Pu": {"Vzz_1e21_V_per_m2": null}, "Ge": {"Vzz_1e21_V_per_m2": -9.64, "asymmetry": 0.76, "Vzz_axis": "at right angles to c", "isotope": "73Ge", "quadrupole_coupling_size_MHz": 45.7, "highest_NQR_line_MHz": 7.24}}}, "ground_state": {"method": "r²SCAN", "program": "dft", "energy_above_hull_meV_per_atom": 60, "magnetic_order": "antiferromagnetic"}, "notes_on_the_results": {"notes": ["In 10²¹ V/m², Vzz comes out as +35.9 (asymmetry 0.06) at Pu. That isn't given as a value, since the f shell may be partly filled, and this calculation can't be relied on for which of its orbitals are filled.", "By Löwdin's projections, Ge's p orbital along the axis of Vzz holds 1.04 electrons, and the two across it 0.83 each on average. These counts move charge from anions to cations, so they compare only between sites with like neighbours, and to about 0.03 electron. In our tests such counts followed large changes of a gradient, but not always those of about 10%.", "The remaining notes are on the crystal's structure and ground state.", "Another structure of this formula, one built by analogy with a form of UGe₂, in space group Cmmm, lies 7 meV per atom below the crystal.", "In its magnetic order, a distortion strains the crystal by up to 0.7% and shifts atoms by up to 0.04 Å, which is averaged out in the structure that is given.", "Spin–orbit coupling takes the ground state's density of states at the Fermi level from 0.62 to 0.87 per eV per atom. So large a change may come from a sharp peak, and is then unreliable."]}, "run_times": {"this_property": ["r²SCAN single point with electric field gradients, 2 runs (12 atoms, spin-polarised): 85 s (324 k-points) and 3.8 min (704 k-points) on 16 vCPUs (AMD EPYC).", "r²SCAN single point (12 atoms, 324 k-points, spin-polarised): 2.1 min on 16 vCPUs (AMD EPYC).", "Together these used 1.9 vCPU-hours."]}}